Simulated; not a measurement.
{"formula": "Ho", "space_group": "P6_3/mmc", "property": "the elastic constants, and the bulk, shear and Young's moduli", "method": {"name": "small strains, starting from the crystal as relaxed in revTPSS", "program": "VASP 6.6.1", "run_in": "revTPSS", "as_run": ["VASP strained the relaxed crystal, in revTPSS."], "in_general": "The cell is strained slightly along each independent direction, its atoms are relaxed, and the elastic constants are read from the stresses, in the ground state's own method and magnetic order. The moduli are Hill's means for a dense polycrystal at 0 K. They say how a perfect crystal gives at first, and nothing of when it yields or breaks. Our DFT code, VASP or ABINIT gives the forces and stresses, and our own scripts fit the constants to them. Outside our DFT code they also relax the atoms, and they correct VASP's stress for its cutoff.", "caveats": ["Our PAW files hold the 4f electrons of Ho in the core, as those of a trivalent ion, so its 4f moments and levels are left out unless a method treats that shell by name."]}, "notes": ["VASP strained the relaxed crystal, in revTPSS."], "values": {"bulk_modulus_in_GPa": 44, "shear_modulus_in_GPa": 29, "Young's_modulus_in_GPa": 72}, "structure": {"cell": {"a": 3.549, "c": 5.513}, "sites": [["Ho", "2c", "1/3", "2/3", 0.25]], "relaxed_in": "revTPSS", "starting_structure": "a measured one from the Crystallography Open Database"}, "notes_on_the_results": {"notes": ["Elastic constants in GPa (atoms relaxed under strains of about 2%, x along a and y in the plane of a and b): C₁₁ = 80.1, C₁₂ = 22.2, C₁₃ = 25.2, C₃₃ = 93.4, C₄₄ = 28.9.", "A polycrystal, by Hill's mean: bulk modulus 44.1 GPa, shear modulus 29.4 GPa, Young's modulus 72.1 GPa, Poisson's ratio 0.23."]}, "run_times": {"this_calculation": ["The learned potential PET-OMat, finite-difference Hessian to precondition DFT's relaxation, 4 runs (2 atoms): 1 to 12 s each on 4 vCPUs (AMD EPYC), summing to 24 s.", "VASP, revTPSS relaxation in a fixed cell for the elastic constants, 2 runs (2 atoms, 7,935 k-points, 1 step): 58 s each on 16 vCPUs (Intel Xeon).", "VASP, revTPSS relaxation in a fixed cell for the elastic constants, 2 runs (2 atoms, 7,935 k-points, 3 steps): 6.8 to 7.6 min each on 32 vCPUs (AMD EPYC).", "Together these used 8.2 vCPU-hours."]}}